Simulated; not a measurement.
{"material": "amorphous SiO₂/largely crystalline HfO₂ with an oxide layer of B", "family": "dipole layers between amorphous silica and largely crystalline hafnia", "design": {"dopant": "B", "codopant": null, "share": 50}, "added_cations_1e14_per_cm2": {"B": 7.26}, "method": "Learned potentials made this structure. NEP89 quenched the two films, and PET-MAD relaxed them, and then, with every mass set to 25 u, melted the middle of the stack at 5000 K, held it at 3200 K for 4.5 ps, cooled it to 1400 K in 9 ps and then to 100 K, and relaxed it. r²SCAN at 500 eV (PAW, Γ point, dipole correction) then relaxed it for up to 12 steps, towards 0.12 eV/Å. Atoms tagged 0 stayed where the potentials put them, and those tagged 2 moved as one body. A threshold shift is the vacuum step of a blank, which is the same stack with a layer of HfO₂, less this stack's.", "check_against_measurements": "This method missed its check: for six elements, differences between mean shifts were 0.32 V off, where 0.25 was allowed and predicting no change gives 0.44. That supports a large change's direction, and not its size. The other quantities are unchecked. No measured shift was compared for B.", "limits": "There is no silicon channel, gate metal or fixed charge, and the layer was put at the interface by hand. The potentials have no explicit long-range electrostatics. PET-MAD's energies favour large dipoles more than r²SCAN's do, so it probably exaggerates differences between layers. The slab's free faces can set its gap.", "note": "This is one small glass. Its step scatters by about 0.8 V from glass to glass, so only the mean of many is a prediction. A state's shares are as the DFT code divides it among the atoms, and another division would give other shares.", "caution": "Some of these results are doubtful; see the notes after them.", "zero_of_the_shifts": "The blank only adds HfO₂ to HfO₂, which should shift nothing, yet its vacuum step lies 0.26 ± 0.05 V from that of the stack with no layer, for an unknown cause. So the zero of these shifts is unsure by about that much, and those from the blank were mostly more negative than the measured ones. This layer's mean shift is negative from the blank and positive from the stack with no layer, so the calculation doesn't show which way it moves a threshold.", "threshold_shift_of_all_cells_V": {"mean": -0.07, "standard_error": 0.08, "cells": 127, "mean_from_the_stack_with_no_layer": 0.189}, "r2SCAN": {"vacuum_step_hafnia_less_silica_eV": 0.525, "slab_gap_eV": 2.345, "highest_filled_state_shares": {"Si": 0.0, "O": 0.93, "Hf": 0.06, "B": 0.01}, "lowest_empty_state_shares": {"Si": 0.45, "O": 0.53, "Hf": 0.0, "B": 0.01}, "threshold_shift_V": -2.366, "largest_force_left_eV_per_angstrom": 0.072, "dopants": {"B": {"effective_coordination_number": 2.85, "oxygen_bond_angstrom": 1.356, "share_of_its_oxygens_on_Si": 0.45, "share_of_its_oxygens_on_Hf": 0.35}}, "Si_O_Si_bridges": 42, "oxygens_on_one_Si": 11, "O_O_bonds": 0}, "structure_from_the_learned_potentials": {"cell_angstrom": [10.5, 10.5, 29.0], "elements": "Si O O O O Si Si O O O Si O Si O O Si Si O Si Si O O O O O O O Si O O Si O O O O O O O Si O Si Si O O Si O Si O O O O Si O O O O Si O O O Si O O Si O O Si O O Si Si Si O O O O Hf O O Hf Hf O O O O O Hf O O O O O Hf O O O Hf O O O O O O Hf O O Hf Hf Hf O O O O O Hf O O Hf Hf Hf O O Hf O O Hf O O O O Hf Hf O O Hf O Hf O Hf Hf O Hf Hf O O B O O O O B O O O B B B O O O B B B O", "tags": "11111010010010001101010101001101001111001001101010010010000111100101101111211121121112111212112221221111212212122111111222222121212211222212222211111111111111111111", "positions_angstrom": [[10.349, 4.251, 14.399], [6.387, 7.395, 12.118], [1.365, 8.636, 11.604], [8.511, 6.932, 13.758], [4.857, 4.123, 13.744], [1.683, 9.349, 6.059], [9.453, 6.316, 9.76], [3.358, 4.165, 8.655], [4.925, 0.256, 5.817], [8.691, 6.693, 11.125], [9.61, 0.079, 6.243], [5.833, 0.377, 8.283], [2.495, 2.164, 11.421], [0.012, 7.313, 8.935], [5.95, 8.423, 5.487], [5.747, 9.278, 8.553], [7.631, 2.628, 9.992], [10.355, 4.336, 12.748], [7.364, 8.308, 6.331], [6.32, 0.999, 12.128], [2.105, 6.207, 7.902], [9.163, 0.776, 14.866], [8.967, 1.576, 6.065], [8.575, 9.183, 13.331], [4.511, 8.769, 7.608], [5.553, 8.774, 10.026], [7.072, 8.589, 7.915], [4.584, 9.181, 6.014], [7.755, 1.073, 12.828], [2.298, 0.674, 12.016], [1.116, 0.447, 8.364], [3.17, 3.166, 12.472], [8.209, 4.13, 6.756], [3.106, 8.949, 5.336], [1.545, 10.154, 15.126], [1.932, 6.621, 13.098], [6.705, 1.484, 10.598], [5.675, 10.019, 12.21], [8.014, 2.541, 6.987], [8.266, 6.064, 8.656], [7.696, 6.512, 12.434], [0.682, 6.831, 7.531], [0.907, 7.991, 6.452], [10.27, 0.281, 12.273], [5.389, 8.554, 11.612], [1.533, 2.036, 8.349], [9.044, 0.237, 13.369], [8.243, 2.182, 8.559], [1.074, 2.849, 10.983], [2.145, 10.183, 7.371], [6.48, 2.259, 6.58], [1.076, 10.23, 11.491], [10.131, 0.107, 7.801], [10.202, 5.732, 6.875], [5.912, 0.24, 17.868], [7.892, 6.78, 6.162], [8.597, 5.654, 7.106], [3.987, 2.076, 7.389], [8.492, 9.428, 5.924], [10.379, 4.997, 10.103], [10.288, 3.798, 11.247], [2.329, 6.24, 10.574], [8.853, 3.088, 10.924], [5.31, 1.259, 7.021], [0.48, 10.253, 5.365], [3.435, 2.056, 10.076], [3.064, 2.584, 8.587], [1.046, 10.468, 9.886], [3.89, 8.01, 11.88], [2.675, 5.5, 9.222], [2.408, 7.408, 11.8], [1.175, 7.021, 14.503], [7.146, 2.639, 19.348], [5.258, 2.079, 12.628], [2.01, 9.294, 21.85], [0.59, 2.961, 14.978], [1.602, 1.458, 15.969], [9.331, 8.61, 19.027], [9.008, 9.294, 21.849], [7.444, 9.428, 18.249], [2.298, 6.874, 19.54], [3.76, 8.968, 23.663], [3.508, 1.459, 15.504], [1.885, 3.112, 17.576], [0.443, 2.668, 19.746], [2.005, 1.321, 21.649], [0.326, 4.231, 18.402], [7.35, 5.339, 20.066], [3.713, 5.244, 19.988], [5.509, 4.042, 21.849], [7.299, 0.13, 20.067], [9.01, 4.046, 21.852], [5.494, 6.402, 19.55], [8.671, 0.539, 17.824], [3.758, 1.275, 23.603], [0.258, 6.527, 23.614], [3.76, 10.406, 22.132], [9.067, 5.477, 17.91], [7.259, 6.526, 23.608], [2.01, 4.045, 21.847], [0.213, 5.571, 19.98], [7.519, 9.251, 16.347], [5.675, 0.572, 14.994], [5.501, 1.263, 19.473], [0.262, 3.716, 23.662], [9.29, 3.029, 17.946], [5.509, 7.821, 23.239], [0.258, 10.408, 22.133], [7.43, 3.954, 17.813], [7.258, 3.716, 23.664], [7.027, 7.586, 18.991], [0.258, 8.969, 23.662], [9.007, 1.322, 21.652], [3.737, 0.292, 20.028], [3.62, 4.303, 17.849], [3.852, 9.584, 15.314], [3.99, 2.594, 18.919], [9.016, 1.601, 19.434], [8.843, 6.615, 19.512], [9.008, 7.822, 23.24], [9.01, 6.573, 21.655], [3.76, 6.525, 23.611], [5.508, 2.57, 23.238], [5.506, 1.321, 21.652], [0.258, 1.275, 23.605], [2.176, 1.524, 19.321], [7.257, 8.967, 23.663], [2.013, 5.608, 18.001], [5.507, 6.569, 21.655], [4.032, 7.674, 19.137], [9.009, 2.57, 23.238], [2.008, 7.823, 23.243], [8.747, 4.303, 14.787], [1.63, 0.574, 17.752], [0.259, 5.16, 22.14], [5.51, 9.292, 21.847], [3.76, 5.159, 22.138], [7.26, 1.274, 23.61], [7.405, 0.733, 15.97], [7.26, 5.158, 22.137], [2.008, 6.573, 21.658], [2.009, 2.57, 23.235], [7.26, 10.408, 22.136], [3.759, 3.716, 23.663], [1.128, 8.423, 19.266], [2.524, 9.229, 15.291], [2.242, 7.849, 15.387], [5.603, 4.996, 18.116], [4.252, 4.428, 15.984], [6.971, 2.616, 16.548], [4.366, 0.387, 15.284], [6.565, 3.968, 9.776], [6.517, 4.886, 15.209], [10.479, 8.092, 14.253], [5.665, 4.882, 9.727], [4.438, 3.098, 13.0], [5.188, 4.469, 15.023], [4.774, 5.766, 9.674], [0.576, 5.6, 15.015], [7.344, 4.993, 12.911], [9.201, 8.101, 13.839], [0.041, 9.205, 19.353], [7.55, 4.73, 14.291], [0.08, 10.478, 19.925]]}, "structure_after_r2SCAN": {"cell_angstrom": [10.5, 10.5, 29.0], "elements": "Si O O O O Si Si O O O Si O Si O O Si Si O Si Si O O O O O O O Si O O Si O O O O O O O Si O Si Si O O Si O Si O O O O Si O O O O Si O O O Si O O Si O O Si O O Si Si Si O O O O Hf O O Hf Hf O O O O O Hf O O O O O Hf O O O Hf O O O O O O Hf O O Hf Hf Hf O O O O O Hf O O Hf Hf Hf O O Hf O O Hf O O O O Hf Hf O O Hf O Hf O Hf Hf O Hf Hf O O B O O O O B O O O B B B O O O B B B O", "tags": "11111010010010001101010101001101001111001001101010010010000111100101101111211121121112111212112221221111212212122111111222222121212211222212222211111111111111111111", "positions_angstrom": [[10.661, 4.206, 14.392], [6.506, 7.306, 12.091], [1.522, 8.66, 11.577], [8.63, 6.962, 13.786], [5.121, 4.067, 13.667], [1.683, 9.349, 6.059], [9.487, 6.302, 9.753], [3.358, 4.165, 8.655], [4.925, 0.256, 5.817], [8.823, 6.756, 11.128], [9.61, 0.079, 6.243], [5.833, 0.377, 8.283], [2.647, 2.177, 11.401], [0.012, 7.313, 8.935], [5.95, 8.423, 5.487], [5.747, 9.278, 8.553], [7.758, 2.595, 10.047], [10.62, 4.309, 12.729], [7.364, 8.308, 6.331], [6.48, 0.938, 12.174], [2.105, 6.207, 7.902], [9.424, 0.827, 14.828], [8.967, 1.576, 6.065], [8.772, 9.203, 13.339], [4.511, 8.769, 7.608], [5.59, 8.753, 10.024], [7.072, 8.589, 7.915], [4.584, 9.181, 6.014], [7.927, 1.078, 12.827], [2.434, 0.685, 11.972], [1.116, 0.447, 8.364], [3.354, 3.172, 12.436], [8.209, 4.13, 6.756], [3.106, 8.949, 5.336], [1.856, 10.161, 15.039], [2.026, 6.623, 13.064], [6.831, 1.444, 10.635], [5.902, 9.933, 12.228], [8.014, 2.541, 6.987], [8.266, 6.064, 8.656], [7.863, 6.511, 12.451], [0.682, 6.831, 7.531], [0.907, 7.991, 6.452], [10.411, 0.308, 12.234], [5.529, 8.499, 11.62], [1.533, 2.036, 8.349], [9.225, 0.258, 13.368], [8.243, 2.182, 8.559], [1.254, 2.886, 10.912], [2.145, 10.183, 7.371], [6.48, 2.259, 6.58], [1.206, 10.242, 11.475], [10.131, 0.107, 7.801], [10.202, 5.732, 6.875], [6.552, 0.103, 17.821], [7.892, 6.78, 6.162], [8.597, 5.654, 7.106], [3.987, 2.076, 7.389], [8.492, 9.428, 5.924], [10.442, 4.993, 10.083], [10.443, 3.784, 11.237], [2.471, 6.295, 10.553], [9.047, 3.003, 10.917], [5.31, 1.259, 7.021], [0.48, 10.253, 5.365], [3.536, 2.031, 10.029], [3.064, 2.584, 8.587], [1.104, 10.452, 9.87], [4.026, 8.002, 11.923], [2.675, 5.5, 9.222], [2.541, 7.427, 11.806], [1.353, 7.021, 14.512], [7.766, 2.469, 19.404], [5.331, 1.931, 12.658], [2.669, 9.111, 21.802], [0.95, 2.945, 14.97], [2.021, 1.43, 15.957], [9.985, 8.455, 18.932], [9.668, 9.111, 21.801], [8.118, 9.26, 18.174], [2.93, 6.701, 19.518], [4.42, 8.785, 23.615], [3.878, 1.418, 15.34], [2.474, 2.954, 17.522], [1.089, 2.49, 19.707], [2.665, 1.138, 21.601], [0.942, 4.059, 18.383], [8.003, 5.159, 19.985], [4.369, 5.08, 19.941], [6.168, 3.859, 21.801], [7.934, -0.065, 20.006], [9.669, 3.863, 21.804], [6.128, 6.279, 19.503], [9.289, 0.397, 17.777], [4.418, 1.092, 23.555], [0.917, 6.344, 23.565], [4.42, 10.224, 22.084], [9.707, 5.338, 17.886], [7.919, 6.343, 23.56], [2.67, 3.862, 21.799], [0.858, 5.402, 19.946], [8.062, 9.152, 16.264], [6.036, 0.479, 14.989], [6.131, 1.103, 19.455], [0.921, 3.533, 23.614], [9.874, 2.882, 17.967], [6.168, 7.638, 23.191], [0.918, 10.226, 22.085], [8.035, 3.836, 17.931], [7.917, 3.533, 23.616], [7.687, 7.437, 18.964], [0.918, 8.786, 23.614], [9.666, 1.139, 21.604], [4.381, 0.111, 19.973], [4.235, 4.143, 17.852], [4.155, 9.527, 15.189], [4.603, 2.406, 18.871], [9.638, 1.418, 19.406], [9.504, 6.469, 19.48], [9.668, 7.639, 23.191], [9.67, 6.39, 21.607], [4.42, 6.342, 23.563], [6.168, 2.387, 23.19], [6.166, 1.138, 21.604], [0.918, 1.092, 23.557], [2.799, 1.315, 19.276], [7.917, 8.784, 23.615], [2.634, 5.434, 17.991], [6.166, 6.386, 21.607], [4.654, 7.523, 19.122], [9.668, 2.387, 23.19], [2.668, 7.64, 23.194], [9.058, 4.224, 14.738], [2.227, 0.426, 17.67], [0.919, 4.978, 22.092], [6.169, 9.109, 21.798], [4.419, 4.976, 22.089], [7.919, 1.092, 23.561], [7.728, 0.664, 16.029], [7.919, 4.975, 22.089], [2.667, 6.39, 21.61], [2.669, 2.388, 23.186], [7.92, 10.226, 22.087], [4.418, 3.534, 23.614], [1.765, 8.242, 19.224], [2.81, 9.212, 15.2], [2.483, 7.846, 15.316], [6.2, 4.881, 18.058], [4.648, 4.328, 15.946], [7.424, 2.551, 16.654], [4.702, 0.314, 15.181], [6.748, 3.954, 9.894], [6.836, 4.802, 15.095], [10.632, 8.072, 14.318], [5.851, 4.864, 9.774], [4.614, 3.04, 12.987], [5.524, 4.392, 14.942], [4.957, 5.717, 9.637], [0.823, 5.576, 15.02], [7.679, 4.944, 12.837], [9.351, 8.117, 13.9], [0.691, 9.041, 19.283], [7.876, 4.654, 14.218], [0.741, 10.308, 19.862]]}, "notes_on_the_results": {"known_limit": "The melt's height was fixed by an assumed volume for each oxide, mostly near its crystal's, so the added thickness largely repeats that input, and says little about which volumes suit a glass. Also, the blank's own HfO₂ opens about two Si–O–Si bridges a cell, and leaves about four more oxygens on one Si, so a gain in bridges against the blank needn't mean that a layer makes any. "}, "run_times": ["melt and quench of 2 cells with the learned potential PET-MAD, 64 runs (164 atoms): 2,351 to 4,803 s each on 4 vCPUs (AMD EPYC, Intel Xeon).", "r²SCAN relaxation, 128 runs (164 atoms): 96 to 655 s each on 16 vCPUs (AMD EPYC, Intel Xeon).", "HSE06 single point, 4 runs (164 atoms): 414 to 902 s each on 16 vCPUs (AMD EPYC, Intel Xeon)."]}